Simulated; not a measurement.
{"formula": "HfZr2AgN", "space_group": "P4/mmm", "property": "plasma frequency and Fermi velocity", "method": {"name": "r²SCAN", "program": "The DFT code and BoltzTraP2 26.3.1", "known_error": "In our tests on 28 metals, its plasma frequencies missed the measured ones by 13% in the median and were mostly too high, most of all in the magnets Fe and FeSn, at 1.7 and 2.6 times the measured."}, "notes": ["BoltzTraP2 interpolated the bands from 224 irreducible k-points. The sums over the Fermi surface are at 300 K, without spin–orbit coupling. The plasma frequency is Drude's, unscreened. All electrons are taken to have one mean free path λ, which isn't calculated. Correlations that make electrons heavier are left out."], "structure": {"cell": {"a": 4.469, "c": 4.4}, "sites": [["Hf", "1a", 0, 0, 0], ["Zr", "2e", 0, 0.5, 0.5], ["Ag", "1c", 0.5, 0.5, 0], ["N", "1b", 0, 0, 0.5]], "relaxed_in": "r²SCAN", "starting_structure": "a calculated one from the Alexandria database"}, "values": {"plasma_frequency_eV": 4.01, "rms_fermi_velocity_1e5_m_per_s": 4.84, "resistivity_times_mean_free_path_1e-16_ohm_m2": 15.0, "lowest_plasma_frequency_eV": 3.83, "highest_plasma_frequency_eV": 4.09, "resistivity_times_mean_free_path_along_best_axis_1e-16_ohm_m2": 14.6, "resistivity_times_mean_free_path_along_worst_axis_1e-16_ohm_m2": 15.9}, "ground_state": {"method": "r²SCAN", "program": "dft", "energy_above_hull_meV_per_atom": 68, "magnetic_order": "none"}, "notes_on_the_results": {"notes": ["The plasma frequency is 4.09 eV in the ab plane and 3.83 along c, with a root mean square of 4.01. On their own k-mesh, these sums have 0.46 states per eV and atom at the Fermi level.", "The resistivity times λ is 14.6 × 10⁻¹⁶ Ω m² in the ab plane and 15.9 along c, with a harmonic mean of 15.0."]}, "run_times": {"this_property": ["r²SCAN single point with band energies, 3 runs (5 atoms, 490 k-points): from 10 s (bands at 100 k-points) to 14 s (bands at 320 k-points) on 4 vCPUs (AMD EPYC), summing to 37 s.", "BoltzTraP2, band interpolation and Boltzmann transport, 2 runs (5 atoms, 5 bands): 5 s (100 irreducible k-points) and 5 s (224 irreducible k-points) on 4 vCPUs (AMD EPYC).", "Together these used 3.1 vCPU-minutes."]}}